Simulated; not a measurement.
{"formula": "Pd3Au2In3", "space_group": "P6_3/mcm", "property": "orbital make-up of the electronic states", "method": {"name": "r²SCAN, with Löwdin's projections of the states", "program": "our DFT code", "known_error": "In our tests on 61 crystals, our DFT code and VASP agreed within 0.05 eV on a centre and 1 point on a share nine times in ten, but another choice of orbitals often changes a share by 10 to 60% of itself, and typically moves a centre by 0.1 eV, or by 0.3 for an early metal's d and 0.7 for a metal's p."}, "notes": ["Our DFT code projects the states on free atoms' orbitals, made orthogonal by Löwdin's method, and our own script averages over energy, so counts and shares are approximate.", "A shell's centre is the mean energy of the middle 80% of its filled states, over all its element's atoms, and its marks are the means around their 10% and 90% points. Its count includes its share of the bonds, so a formally empty shell has one too.", "Energies are from the Fermi level, and states are counted down to −12 eV, or −17 for In 5s and In 5p. A shell may have gaps between its marks, so its centre is a mean and needn't be a level. Weight in a distant band can pull a mark far out, and the centre too.", "Densities of states are of both spins, and are converged to about 5%, except beside narrow peaks and in dips. Those at the Fermi level are averaged over about 0.1 eV, so beside a steep edge they take in its tail.", "The rest of the states lies in shells that aren't named, such as most elements' outer s, or in no orbital, as between the atoms. Most metals' empty p shells aren't projected on, so their neighbours' counts and shares take in part of that weight.", "These states are calculated without spin–orbit coupling, which would split Au 5d and In 5p."], "structure": {"cell": {"a": 7.98, "c": 5.443}, "sites": [["Pd", "6g", 0.3729, 0, 0.25], ["Au", "4d", "1/3", "2/3", 0], ["In", "6g", 0.7272, 0, 0.25]], "relaxed_in": "r²SCAN", "starting_structure": "a calculated one from the Alexandria database"}, "values": {"filled_shells": {"Pd 4d": {"electrons_per_atom": 9.4, "centre_eV": -3.12, "lower_mark_eV": -5.1, "upper_mark_eV": -1.8}, "Au 5d": {"electrons_per_atom": 9.7, "centre_eV": -4.48, "lower_mark_eV": -6.2, "upper_mark_eV": -2.3}, "In 5s": {"electrons_per_atom": 1.2, "centre_eV": -5.77, "lower_mark_eV": -8.1, "upper_mark_eV": -1.5}, "In 5p": {"electrons_per_atom": 2.0, "centre_eV": -3.44, "lower_mark_eV": -7.1, "upper_mark_eV": -0.5}}, "states_at_the_fermi_level_per_eV_per_atom": 0.41, "mean_states_per_eV_per_atom_in_ranges_from_the_fermi_level": {"−1.5 to 0 eV": 0.42, "−0.3 to 0 eV": 0.36, "0 to 0.3 eV": 0.41, "0 to 1.5 eV": 0.3}, "shares_at_the_fermi_level_percent": {"In 5p": 43, "Pd 4d": 21, "In 5s": 10, "Au 5d": 8, "the rest": 18}, "states_at_the_fermi_level_per_eV_per_atom_of_its_element": {"Pd 4d": 0.22, "Au 5d": 0.13, "In 5s": 0.11, "In 5p": 0.47}}, "ground_state": {"method": "r²SCAN", "program": "our DFT code", "energy_above_hull_meV_per_atom": 86, "magnetic_order": "none"}, "notes_on_the_results": {"notes": ["Within 1.5 eV of the Fermi level the density of states, per eV and atom and averaged over about 0.1 eV, is highest (0.61) at −1.45 eV. Within 1.5 eV of the Fermi level it is lowest (0.21) at +0.70 eV."]}, "run_times": {"this_property": ["Our DFT code, r²SCAN single point with density of states (16 atoms, 175 k-points, 1,200-point k-mesh for the density of states): 50 s on 16 vCPUs (Intel Xeon)."]}}